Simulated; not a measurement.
{"formula": "V2Mo8Al", "space_group": "C2/m", "property": "relaxed structure and formation energy", "method": {"name": "r²SCAN", "program": "dft", "known_error": "On alloys and other crystals with few anions or none in our tests, it missed measured formation enthalpies by 0.05 eV per atom and volumes by 1.5% on average. Its competing phases and elements may have used any of our builds. Put on one zero, their energies agreed within 0.13 meV per atom in nine of ten, but about one magnetic run in fifty ended in another state."}, "notes": ["A learned potential took the relaxation's first steps, and DFT finished it. No distortion of lower symmetry was looked for, except any that an order of spins or orbitals brings, so the crystal may be unstable against one.", "The hull is built from a list of measured and predicted phases of these elements, in the same method. Most of those were relaxed by a learned potential and then loosely by DFT, which in a few left the potential's cell as it was.", "In our tests the cohesive energies of 22 transition metals missed by 0.4 eV per atom on average, and a compound carries its elements' errors in proportion.", "The states at the Fermi level are averaged over about 0.1 eV.", "A label such as Mo1 counts that element's sites, in the structure's order.", "The formation energy is relative to bcc V, bcc Mo and fcc Al.", "Our list of phases has no other structure of this formula, so none was compared."], "values": {"formation_energy_eV_per_atom": -0.101, "energy_above_hull_meV_per_atom": 67, "cohesive_energy_eV_per_atom": 5.37, "band_gap_eV": 0.0, "states_at_fermi_level_per_eV_per_atom": 0.68, "unenhanced_sommerfeld_coefficient_mJ_per_K2_per_mol_of_atoms": 1.6, "density_g_per_cm3": 8.99, "volume_Å3_per_atom": 15.06, "magnetic_order": "none", "dimensions_of_bonding": 3, "is_polar": false, "nearest_neighbours_Å": {"V–Mo": 2.63, "Mo–Mo": 2.64, "Mo–Al": 2.72}, "neighbours": {"V": "11 Mo at 2.63 to 3.13 Å, 2 V at 3.08 Å and 1 Al at 3.09 Å", "Mo1": "10 Mo (4 at 2.64 to 2.69 and 6 at 3.03 to 3.17 Å), 3 V (2 at 2.69 and 1 at 2.70 Å) and 1 Al at 2.74 Å", "Mo2": "10 Mo (6 at 2.64 to 2.72 and 4 at 3.12 to 3.17 Å), 3 V (1 at 2.69 and 2 at 3.11 Å) and 1 Al at 2.74 Å", "Mo3": "3 V (2 at 2.63 and 1 at 2.64 Å), 9 Mo at 2.66 to 3.24 Å and 2 Al at 2.72 Å", "Mo4": "10 Mo (7 at 2.66 to 2.77 and 3 at 3.12 Å), 2 V at 2.81 and 3.13 Å and 2 Al at 3.06 Å", "Al": "12 Mo (4 at 2.72, 4 at 2.74 and 4 at 3.06 Å) and 2 V at 3.09 Å"}, "lowest_mixture_of_other_formulas": [{"formula": "Mo3Al", "space_group": "Pm-3n", "share_of_atoms": 0.364, "formation_energy_eV_per_atom": -0.257, "structure_is_from": "the Materials Project"}, {"formula": "VMo2", "space_group": "I4/mmm", "share_of_atoms": 0.364, "formation_energy_eV_per_atom": -0.131, "structure_is_from": "Alexandria"}, {"formula": "V2Mo7", "space_group": "P-3m1", "share_of_atoms": 0.273, "formation_energy_eV_per_atom": -0.098, "structure_is_by_analogy": true}], "energy_above_that_mixture_meV_per_atom": 67}, "structure": {"cell": {"a": 12.917, "b": 4.376, "c": 6.787, "beta": 120.28}, "sites": [["V", "4i", 0.2694, 0, 0.362], ["Mo", "4i", 0.0924, 0, 0.4631], ["Mo", "4i", 0.1843, 0, 0.9094], ["Mo", "4i", 0.3588, 0, 0.8072], ["Mo", "4i", 0.4578, 0, 0.2674], ["Al", "2a", 0, 0, 0]], "relaxed_in": "r²SCAN", "before_relaxation": {"source": "a calculated one from the Alexandria database", "space_group": "C2/m", "cell": {"a": 12.966, "b": 4.4, "c": 6.818, "beta": 120.19}, "sites": [["V", "4i", 0.2694, 0, 0.3618], ["Mo", "4i", 0.0924, 0, 0.4629], ["Mo", "4i", 0.1841, 0, 0.9092], ["Mo", "4i", 0.3589, 0, 0.8072], ["Mo", "4i", 0.4577, 0, 0.2672], ["Al", "2a", 0, 0, 0]]}}, "notes_on_the_results": {"notes": ["No lower state came from starting with parallel or opposed spins."]}, "run_times": {"relaxation_and_ground_state": ["The learned potential PET-OMat, first guess at the structure, which DFT may not use (11 atoms): 11 s on 4 vCPUs (AMD EPYC).", "r²SCAN single point, 5 runs (11 atoms): from 13 s (192 k-points, light settings) to 16 s (240 k-points, light settings) on 4 vCPUs (AMD EPYC), summing to 73 s.", "r²SCAN single point, 9 runs: from 8 s (11 atoms, 192 k-points, spin-polarised, light settings) to 34 s (22 atoms, 120 k-points, spin-polarised, light settings) on 16 vCPUs (AMD EPYC), summing to 2.8 min.", "r²SCAN relaxation, 2 runs (11 atoms): 13 s (240 k-points, 6 steps) and 25 s (576 k-points, 4 steps) on 16 vCPUs (AMD EPYC).", "r²SCAN single point with band energies (11 atoms, 270 k-points, bands at 372 k-points): 18 s on 16 vCPUs (AMD EPYC).", "Together these used 66 vCPU-minutes."]}}